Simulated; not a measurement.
{"material": "amorphous SiO₂/largely crystalline HfO₂ with an oxide layer of Tm, at 3.6×10¹⁴ cations/cm²", "family": "thinner and thicker dipole layers between amorphous silica and largely crystalline hafnia", "design": {"dopant": "Tm", "codopant": null, "share": 50, "cations": 4}, "added_cations_1e14_per_cm2": {"Tm": 3.63}, "method": "Learned potentials made this structure. NEP89 quenched the two films, and PET-MAD relaxed them, and then, with every mass set to 25 u, melted the middle of the stack at 5000 K, held it at 3200 K for 4.5 ps, cooled it to 1400 K in 9 ps and then to 100 K, and relaxed it. r²SCAN in our DFT code at 500 eV (PAW, Γ point, dipole correction) then relaxed it for up to 12 steps, towards 0.12 eV/Å. Atoms tagged 0 stayed where the potentials put them, and those tagged 2 moved as one body. The undoped stacks' and crystalline oxides' values were calculated beforehand in our DFT code, with the same PAW files. A threshold shift is the vacuum step of a blank, which is the same stack with a layer of HfO₂, less this stack's. The learned potential is poor for open 4f shells, so it melted Lu in place of Tm, and only the DFT relaxation tells the two apart. There Tm is trivalent, with its 4f electrons held in the core, so their levels are left out of the gap. The blank's layer has as many cations as this one. What HSE06 adds to the blank is taken from a blank with eight. No cell was tested for whether bonds still join the silica to the hafnia.", "check_against_measurements": "At this dose the method failed its check. With La, Al and Y, mean shifts from the blank were 0.165 V off, where predicting no shift gives 0.166, though the three came out in the measured order. From the stack with no layer, which wasn't the check's zero, they were 0.05 V off. The measured values were interpolated or scaled from other doses, and the other elements and quantities are unchecked at this one. No measured shift was compared for Tm.", "limits": "There is no silicon channel, gate metal or fixed charge, and the layer was put at the interface by hand. The potentials have no explicit long-range electrostatics. PET-MAD's energies favour large dipoles more than r²SCAN's do, so it probably exaggerates differences between layers. The slab's free faces can set its gap. The melt's height is fixed by an assumed volume for each oxide, which the added thickness mostly repeats.", "note": "This is one small glass. Its step scatters from glass to glass by 0.6 to 1.2 V, depending on the layer, so only the mean of many is a prediction. A state's shares are as our DFT code divides it among the atoms, and another division would give other shares.", "caution": "Some of these results are doubtful; see the notes after them.", "zero_of_the_shifts": "The blank only adds HfO₂ to HfO₂, which should shift nothing, yet its vacuum step lies 0.21 ± 0.05 V from that of the stack with no layer, for an unknown cause. So the zero of these shifts is unsure by about that much, and those from the blank were mostly more negative than the measured ones. This layer's mean shift is negative from the blank and positive from the stack with no layer, so the calculation doesn't show which way it moves a threshold.", "threshold_shift_of_all_cells_V": {"mean": -0.012, "standard_error": 0.068, "cells": 128, "mean_from_the_stack_with_no_layer": 0.201}, "r2SCAN": {"vacuum_step_hafnia_less_silica_eV": -1.7, "slab_gap_eV": 3.981, "highest_filled_state_shares": {"O": 0.95, "Si": 0.03, "Hf": 0.01, "Tm": 0.02}, "lowest_empty_state_shares": {"O": 0.39, "Si": 0.0, "Hf": 0.61, "Tm": 0.0}, "threshold_shift_V": 0.893, "largest_force_left_eV_per_angstrom": 0.101, "dopants": {"Tm": {"effective_coordination_number": 4.67, "oxygen_bond_angstrom": 2.176, "share_of_its_oxygens_on_Si": 0.4, "share_of_its_oxygens_on_Hf": 0.6}}, "Si_O_Si_bridges": 45, "oxygens_on_one_Si": 6, "O_O_bonds": 0}, "HSE06_on_that_structure": {"vacuum_step_hafnia_less_silica_eV": -1.842, "slab_gap_eV": 5.027}, "structure_from_the_learned_potentials": {"cell_angstrom": [10.5, 10.5, 28.0], "elements": "O Si Si O O Si Si O O Si O O Si O O O O O Si O O O O O O O O O Si O O Si O O O Si Si O O O Si O O O Si O O Si O O Si Si Si O Si O O O O Si O O Si Si Si O Si Si O O O O Hf Hf O Hf Hf O O O Hf Hf O O O O O O O O O O Hf O O O Hf Hf Hf O O O O O O Hf O Hf O O O O O O O O O Hf Hf Hf O O O Hf O O O Hf O O Hf Hf Hf O O Hf O O Hf O O Hf O Hf Tm Tm Tm Tm O O O O O O", "tags": "1000101111101001001100001010101011101111000010000101110001101010001001101211121122121222121222211212211122211212112222212111111212112122221111221111111111", "positions_angstrom": [[10.264, 10.48, 10.11], [2.773, 7.508, 6.143], [5.548, 6.995, 6.947], [3.584, 1.217, 7.888], [2.65, 1.261, 10.353], [3.217, 6.475, 8.653], [0.009, 4.783, 10.593], [4.037, 5.956, 12.752], [4.578, 10.121, 9.828], [4.781, 9.667, 11.374], [8.309, 2.5, 9.261], [2.497, 7.604, 7.742], [2.466, 0.825, 11.911], [8.548, 8.969, 5.985], [0.393, 4.509, 6.721], [10.342, 8.686, 12.153], [6.854, 7.806, 7.459], [10.115, 5.268, 9.084], [3.993, 1.094, 9.42], [4.842, 8.07, 11.538], [9.142, 8.653, 8.555], [6.147, 5.694, 6.185], [2.276, 0.732, 5.755], [8.913, 0.657, 7.522], [1.319, 3.936, 10.722], [10.33, 0.14, 5.378], [0.924, 0.58, 12.345], [8.212, 4.478, 7.429], [10.176, 10.25, 11.726], [4.796, 1.503, 5.605], [9.218, 4.029, 11.238], [2.027, 4.667, 6.675], [3.004, 6.735, 10.234], [8.716, 0.125, 12.247], [5.122, 2.162, 9.869], [0.05, 9.358, 8.976], [5.354, 3.789, 9.634], [3.42, 10.039, 12.187], [6.072, 10.356, 12.044], [2.115, 7.581, 12.33], [6.69, 4.342, 6.886], [7.545, 0.778, 5.262], [4.416, 7.71, 5.991], [2.776, 3.269, 6.265], [7.385, 0.588, 11.455], [5.593, 3.934, 8.028], [2.401, 5.958, 5.707], [9.656, 5.201, 7.537], [9.346, 6.672, 6.926], [1.521, 4.354, 13.56], [8.824, 0.057, 5.99], [3.584, 7.089, 11.699], [0.775, 7.651, 11.326], [0.905, 8.239, 9.833], [1.202, 10.078, 6.083], [2.55, 5.073, 8.163], [4.798, 6.534, 8.307], [0.138, 6.187, 11.492], [4.156, 4.485, 10.352], [6.364, 1.635, 6.018], [6.739, 4.294, 10.333], [6.475, 1.238, 7.601], [7.94, 3.283, 10.648], [3.366, 1.736, 6.372], [7.773, 1.135, 8.584], [0.888, 9.844, 7.673], [4.431, 5.493, 14.37], [8.456, 7.984, 7.251], [6.737, 3.186, 5.774], [3.064, 6.018, 15.144], [7.451, 0.187, 9.867], [1.851, 8.677, 5.489], [4.408, 3.323, 18.61], [4.533, 2.173, 22.313], [4.478, 4.517, 17.054], [8.144, 3.314, 18.592], [0.974, 8.506, 18.541], [2.782, 1.024, 22.737], [7.979, 4.524, 17.055], [6.262, 9.762, 18.997], [2.779, 10.09, 21.209], [6.285, 10.089, 21.208], [9.818, 4.65, 18.968], [4.532, 3.426, 20.731], [2.782, 4.657, 19.082], [6.284, 8.716, 22.678], [9.782, 8.715, 22.689], [8.043, 8.678, 20.726], [8.054, 9.705, 16.944], [2.78, 6.277, 22.738], [6.336, 7.19, 18.751], [4.532, 0.701, 20.922], [9.78, 4.835, 21.214], [8.032, 5.954, 20.918], [6.283, 1.024, 22.736], [2.816, 9.834, 19.108], [8.017, 8.395, 18.543], [4.532, 7.423, 22.31], [2.807, 5.939, 17.286], [1.024, 8.677, 20.726], [8.034, 3.428, 20.729], [1.021, 10.086, 17.188], [4.513, 7.025, 17.136], [4.829, 1.685, 17.592], [1.031, 0.704, 20.92], [2.779, 4.836, 21.216], [4.531, 5.951, 20.923], [1.046, 3.348, 18.689], [6.269, 4.243, 19.02], [6.284, 3.465, 22.684], [2.593, 2.086, 18.678], [8.034, 0.704, 20.917], [9.984, 1.641, 15.702], [10.093, 5.238, 15.249], [1.031, 3.426, 20.734], [2.778, 8.716, 22.677], [6.282, 6.276, 22.736], [8.034, 2.171, 22.311], [6.282, 4.837, 21.213], [6.258, 5.877, 17.059], [4.533, 8.676, 20.726], [1.327, 4.268, 16.953], [4.435, 3.925, 14.027], [6.25, 0.32, 16.971], [1.033, 7.0, 16.766], [9.986, 2.116, 18.546], [8.015, 7.027, 16.872], [8.034, 7.423, 22.309], [2.546, 1.734, 15.766], [9.778, 3.463, 22.687], [9.574, 0.58, 17.255], [2.894, 0.539, 17.399], [1.029, 7.424, 22.31], [9.724, 9.828, 19.071], [9.779, 6.272, 22.738], [9.782, 10.085, 21.211], [9.782, 1.02, 22.738], [1.03, 5.952, 20.922], [4.552, 8.403, 18.618], [9.804, 7.336, 18.656], [4.412, 9.707, 17.024], [9.652, 5.875, 17.097], [2.782, 3.466, 22.689], [1.031, 2.17, 22.316], [2.959, 3.94, 12.01], [4.301, 1.976, 14.638], [0.809, 3.134, 15.174], [1.104, 6.213, 14.264], [5.914, 0.815, 15.151], [3.11, 1.964, 12.826], [7.357, 2.181, 11.691], [5.786, 5.982, 15.061], [2.672, 7.353, 18.772], [7.653, 1.639, 17.689]]}, "structure_after_r2SCAN": {"cell_angstrom": [10.5, 10.5, 28.0], "elements": "O Si Si O O Si Si O O Si O O Si O O O O O Si O O O O O O O O O Si O O Si O O O Si Si O O O Si O O O Si O O Si O O Si Si Si O Si O O O O Si O O Si Si Si O Si Si O O O O Hf Hf O Hf Hf O O O Hf Hf O O O O O O O O O O Hf O O O Hf Hf Hf O O O O O O Hf O Hf O O O O O O O O O Hf Hf Hf O O O Hf O O O Hf O O Hf Hf Hf O O Hf O O Hf O O Hf O Hf Tm Tm Tm Tm O O O O O O", "tags": "1000101111101001001100001010101011101111000010000101110001101010001001101211121122121222121222211212211122211212112222212111111212112122221111221111111111", "positions_angstrom": [[10.287, 10.498, 10.094], [2.773, 7.508, 6.143], [5.548, 6.995, 6.947], [3.584, 1.217, 7.888], [2.697, 1.394, 10.456], [3.217, 6.475, 8.653], [-0.016, 4.787, 10.59], [3.921, 6.011, 12.664], [4.532, 10.165, 9.831], [4.757, 9.705, 11.372], [8.304, 2.506, 9.261], [2.497, 7.604, 7.742], [2.468, 0.865, 11.999], [8.548, 8.969, 5.985], [0.393, 4.509, 6.721], [10.264, 8.698, 12.108], [6.854, 7.806, 7.459], [10.115, 5.268, 9.084], [3.979, 1.148, 9.439], [4.791, 8.104, 11.496], [9.142, 8.653, 8.555], [6.147, 5.694, 6.185], [2.276, 0.732, 5.755], [8.913, 0.657, 7.522], [1.296, 3.952, 10.673], [10.33, 0.14, 5.378], [0.903, 0.586, 12.354], [8.212, 4.478, 7.429], [10.16, 10.275, 11.707], [4.796, 1.503, 5.605], [9.198, 4.037, 11.247], [2.027, 4.667, 6.675], [2.942, 6.757, 10.208], [8.718, 0.192, 12.236], [5.138, 2.192, 9.862], [0.05, 9.358, 8.976], [5.355, 3.817, 9.628], [3.406, 10.07, 12.199], [6.076, 10.344, 12.025], [2.059, 7.677, 12.282], [6.69, 4.342, 6.886], [7.545, 0.778, 5.262], [4.416, 7.71, 5.991], [2.776, 3.269, 6.265], [7.367, 0.61, 11.448], [5.593, 3.934, 8.028], [2.401, 5.958, 5.707], [9.656, 5.201, 7.537], [9.346, 6.672, 6.926], [1.364, 4.298, 13.454], [8.824, 0.057, 5.99], [3.507, 7.165, 11.648], [0.725, 7.677, 11.303], [0.874, 8.218, 9.806], [1.202, 10.078, 6.083], [2.55, 5.073, 8.163], [4.798, 6.534, 8.307], [0.112, 6.196, 11.524], [4.146, 4.523, 10.311], [6.364, 1.635, 6.018], [6.744, 4.332, 10.312], [6.475, 1.238, 7.601], [7.918, 3.297, 10.639], [3.366, 1.736, 6.372], [7.773, 1.135, 8.584], [0.888, 9.844, 7.673], [4.214, 5.538, 14.244], [8.456, 7.984, 7.251], [6.737, 3.186, 5.774], [2.802, 6.014, 14.972], [7.458, 0.192, 9.865], [1.851, 8.677, 5.489], [4.002, 3.113, 18.335], [4.142, 1.993, 22.038], [3.993, 4.113, 16.636], [7.778, 3.102, 18.327], [0.59, 8.334, 18.271], [2.391, 0.845, 22.462], [7.665, 4.309, 16.793], [5.869, 9.598, 18.735], [2.389, 9.911, 20.935], [5.894, 9.909, 20.933], [9.446, 4.445, 18.727], [4.142, 3.246, 20.456], [2.414, 4.457, 18.797], [5.894, 8.536, 22.403], [9.392, 8.535, 22.414], [7.653, 8.498, 20.452], [7.665, 9.512, 16.64], [2.39, 6.097, 22.464], [6.032, 7.047, 18.548], [4.142, 0.522, 20.648], [9.389, 4.656, 20.939], [7.641, 5.774, 20.644], [5.893, 0.844, 22.461], [2.42, 9.65, 18.837], [7.683, 8.238, 18.282], [4.141, 7.244, 22.035], [2.394, 5.742, 17.033], [0.634, 8.498, 20.452], [7.644, 3.248, 20.455], [0.618, 9.901, 16.901], [4.176, 6.641, 17.118], [4.404, 1.488, 17.268], [0.641, 0.525, 20.646], [2.388, 4.657, 20.942], [4.14, 5.771, 20.649], [0.665, 3.13, 18.425], [5.862, 4.098, 18.685], [5.893, 3.286, 22.41], [2.214, 1.875, 18.451], [7.644, 0.525, 20.643], [9.571, 1.462, 15.4], [9.737, 5.096, 14.954], [0.64, 3.247, 20.459], [2.387, 8.537, 22.403], [5.891, 6.096, 22.462], [7.644, 1.992, 22.037], [5.891, 4.658, 20.938], [6.005, 5.697, 16.925], [4.143, 8.496, 20.452], [0.849, 4.139, 16.718], [4.321, 3.994, 13.844], [5.863, 0.103, 16.674], [0.664, 6.842, 16.473], [9.601, 1.929, 18.231], [7.696, 6.828, 16.662], [7.643, 7.244, 22.034], [2.075, 1.662, 15.647], [9.387, 3.284, 22.413], [9.176, 0.4, 16.931], [2.481, 0.335, 17.12], [0.638, 7.245, 22.036], [9.327, 9.656, 18.792], [9.388, 6.092, 22.464], [9.392, 9.906, 20.937], [9.391, 0.841, 22.464], [0.639, 5.772, 20.648], [4.177, 8.211, 18.376], [9.462, 7.142, 18.404], [4.02, 9.469, 16.754], [9.346, 5.659, 16.838], [2.391, 3.286, 22.414], [0.641, 1.991, 22.041], [2.951, 3.897, 11.957], [4.048, 2.274, 14.963], [0.413, 2.991, 14.86], [0.792, 6.143, 14.045], [5.532, 0.808, 14.946], [2.999, 1.988, 12.986], [7.313, 2.205, 11.674], [5.534, 6.028, 14.991], [2.253, 7.176, 18.501], [7.24, 1.44, 17.438]]}, "notes_on_the_results": {"known_limit": "Where our DFT code holds a lanthanide's 4f shell in the core, it uses pslibrary's PAW files with an added f projector. That projector was set by agreement with VASP, so a repeat in VASP isn't wholly independent. "}, "run_times": ["melt and quench of 2 cells with the learned potential PET-MAD, 64 runs (154 atoms): 1,906 to 5,126 s each on 4 vCPUs (AMD EPYC, Intel Xeon).", "r²SCAN relaxation in our DFT code, 128 runs (154 atoms): 114 to 823 s each on 16 vCPUs (AMD EPYC, Intel Xeon).", "HSE06 single point in our DFT code, 4 runs (154 atoms): 477 to 564 s each on 16 vCPUs (AMD EPYC)."]}